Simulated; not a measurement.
{"fragment": "CH3CHCHN(CH3)CH3", "formula": "C5H11N", "face": "Ni₂Al₃(10-11)", "about": "Part of a network of reactions for the thermal atomic layer deposition of Ni2Al3 on itself. The slab was cut from the crystal at rev-vdW-DF2's lattice (a = 4.023, c = 4.895 Å), and is 8.5 Å thick, with its lowest 56% of atoms held and Al outermost. In rev-vdW-DF2 it had the lowest surface energy of 27 endings of 9 low-index faces that aren't polar, each in its smallest cell, at chemical potentials midway between those of the film's equilibria with its two neighbouring solids. In rev-vdW-DF2's tests of this slab with Cl, CO and an adatom, a finer k-mesh than the energies' moved an energy of adsorption by up to 0.01 eV (0.9%), a wider cell (where the site was the same) by 0.01 eV (0.9%), and more held layers by 0.04 eV (2.9%), where the percentages are of those energies' mean size.", "method": "Plane-wave PAW DFT. rev-vdW-DF2 made the structures and vibrations, from starts that learned potentials proposed, and r²SCAN+rVV10, optB88-vdW and RPBE are single points on those structures. optB88-vdW is close kin to rev-vdW-DF2, so their agreement shows little, and RPBE has no dispersion, so it binds large fragments too weakly. A star marks what is adsorbed. Each fragment is alone in its cell on a clean face, where a film that grows is crowded and rough. Energies are electronic, with no zero-point energy unless they say so. The slab is Al60Ni30, with its lowest 50 atoms held, in a cell of 1.21 nm² by 25 Å, with a dipole correction. Its k-mesh is 2×2 shifted for structures and 3×3 for energies, which are extrapolated from a Gaussian smearing of 0.2 eV. Each energy had a search for lower electronic states. rev-vdW-DF2's also tested for a magnet, and the other methods have spin only where it found one. Free molecules and solids were relaxed in rev-vdW-DF2 too, in cells and meshes of their own, and each method has one cutoff for them and the slab. Atoms count as bonded within 1.22 times the sum of their covalent radii plus 0.1 Å, and hollows of different stacking aren't told apart. Wavenumbers are with the slab held still, so by the reduced mass the stretch of a bond to one of its atoms is too low, by up to about half where that atom is much the lighter.", "search": "The learned potential PET-MAD relaxed 112 starts, which were made by docking it at random sites. It then tried 96 changes to the lowest. Another learned potential relaxed 144 more starts. DFT relaxed 3 of the proposed structures.", "known_errors": ["Against 9 binding energies of H, O and small molecules on Ru, Rh and Ir, derived from measurements, the mean absolute error was 0.33 eV (29% of the mean size) in rev-vdW-DF2, 0.49 (43%) in r²SCAN+rVV10, 0.33 (29%) in optB88-vdW and 0.29 (25%) in RPBE. In rev-vdW-DF2, all of them were too strong. RPBE's error is mostly that of NH₃ and two alkanes, which it binds too weakly or not at all. In rev-vdW-DF2, 7 differences between them of over 0.2 eV (0.61 on average) were 25% off, and 100% had the right sign. So rev-vdW-DF2 missed our pass mark (0.2 eV and 25%, with differences under 50% off and 85% right in sign). Trends between faces are barely tested. No measured case had a halogen, a precursor or a large ligand, or was on Mo or a compound.", "A random 75 early fragments were searched again, about three times as hard and from another seed. In rev-vdW-DF2 that found a state over 0.1 eV lower (3% of a mean formation energy) in 6 of them, by at most 0.8 eV. The larger ones among them had had about 50 to 65 starts on PET-MAD, where later ones have 112."], "adsorption_energy_eV": {"reaction": "CH3CHCHN(CH3)CH3(g) → CH3CHCHN(CH3)CH3*", "rev-vdW-DF2": -2.2, "r²SCAN+rVV10": -2.36, "optB88-vdW": -2.3, "RPBE": -0.93, "range": "1.43 eV, 73% of their mean size (0.16 eV without RPBE)", "signs": "agree"}, "formation_energy_eV": {"reaction": "5 CH4(g) + NH3(g) → CH3CHCHN(CH3)CH3* + 6 H2(g)", "rev-vdW-DF2": 2.79, "r²SCAN+rVV10": 3.28, "optB88-vdW": 2.66, "RPBE": 4.85, "range": "2.19 eV, 65% of their mean size (0.62 eV without RPBE)", "signs": "agree"}, "desorption": {"about": "Whole, by detailed balance with an ideal gas, assuming that every collision sticks with no barrier, on 15 sites a nm². It may react sooner. The adsorbate's atoms vibrate harmonically on a rigid slab, with imaginary modes and those under 50 cm⁻¹ raised to that, which understates the entropy of what is loosely bound.", "°C": [200, 300, 400], "rev-vdW-DF2_zero_point_change_on_adsorbing_eV": 0.03, "free_energy_of_adsorption_at_10_Pa_eV": {"rev-vdW-DF2": [-0.7, -0.39, -0.08], "r²SCAN+rVV10": [-0.86, -0.54, -0.24], "optB88-vdW": [-0.79, -0.48, -0.17], "RPBE": [0.57, 0.88, 1.19]}, "log10_rate_constant_per_s": {"rev-vdW-DF2": [-3.5, 0.5, 3.3], "r²SCAN+rVV10": [-5.2, -0.9, 2.1], "optB88-vdW": [-4.5, -0.3, 2.6], "RPBE": [10.0, 11.7, 12.8], "range": [15.2, 12.6, 10.7], "range_without_RPBE": [1.7, 1.4, 1.2]}}, "in_rev-vdW-DF2": {"bonded": "C to 1 Al (×2); N to 1 Al", "bonds_to_the_slab_Å": {"C5–Al(s)": [2.06], "C7–Al(s)": [2.07], "N9–Al(s)": [2.11]}, "own_bonds_Å": {"C1–C5": 1.53, "C5–C7": 1.55, "C7–N9": 1.54, "N9–C10": 1.49, "N9–C14": 1.49}, "bader_charge_e": -1.5, "bader_charges_e": {"C1": 0.01, "C5": -0.56, "C7": -0.35, "N9": -1.11, "C10": 0.28, "C14": 0.29}, "work_function_eV": {"clean": 3.87, "with_it": 3.38}, "largest_move_of_a_slab_atom_Å": 0.33, "wavenumbers_cm-1": "82 111 118 188 212 215 231 254 279 294 350 421 445 478 503 580 751 880 886 911 971 989 1025 1057 1070 1097 1144 1157 1190 1255 1323 1346 1375 1405 1421 1425 1428 1437 1440 1449 2858 2875 2912 2915 2920 2935 2968 2982 2999 3011 3017", "poses_and_their_eV_above_it_on_the_structures_mesh": [["C to 1 Al (×2); N to 1 Al", 0.0], ["C to 1 Al (×2); N to 1 Al", 0.18], ["C to 1 Al (×2); N to 1 Al", 0.44]], "structure_Å": "C1 0.00 0.00 2.93; H2 1.10 -0.07 2.97; H3 -0.38 0.02 3.97; H4 -0.38 -0.93 2.48; C5 -0.46 1.23 2.14; H6 -0.06 2.12 2.67; C7 -2.00 1.24 2.07; H8 -2.40 0.67 2.93; N9 -2.70 2.61 2.14; C10 -4.03 2.39 2.77; H11 -3.91 2.10 3.83; H12 -4.55 1.58 2.24; H13 -4.63 3.32 2.71; C14 -2.00 3.60 3.00; H15 -2.62 4.51 3.08; H16 -1.82 3.18 4.00; H17 -1.04 3.90 2.55; Al(s) 0.31 1.25 0.23; Al(s) -2.46 0.43 0.21; Al(s) -2.98 3.28 0.17"}, "run_times": ["a search for a fragment's poses with the learned potential PET-MAD (107 atoms): 965 s on 16 vCPUs (Intel Xeon).", "relaxations with a learned potential, and not DFT (107 atoms): 21 s on one shared H100.", "rev-vdW-DF2 relaxation of a slab, 4 runs (90 to 107 atoms): 31 to 141 s each on 16 vCPUs (AMD EPYC).", "rev-vdW-DF2 single point on a slab, with a search for lower electronic states, 3 runs (90 to 107 atoms): 43 to 650 s each on 16 vCPUs (AMD EPYC, Intel Xeon).", "r²SCAN+rVV10 single point on a slab, with a search for lower electronic states, 2 runs (90 to 107 atoms): 135 to 338 s each on 16 vCPUs (AMD EPYC, Intel Xeon).", "optB88-vdW single point on a slab, with a search for lower electronic states, 2 runs (90 to 107 atoms): 32 to 125 s each on 16 vCPUs (AMD EPYC, Intel Xeon).", "RPBE single point on a slab, with a search for lower electronic states, 2 runs (90 to 107 atoms): 42 to 73 s each on 16 vCPUs (AMD EPYC, Intel Xeon).", "rev-vdW-DF2 force constants of an adsorbate by finite differences in the DFT code, 3 runs (107 atoms): 665 to 1,767 s each on 16 vCPUs (AMD EPYC, Intel Xeon)."]}